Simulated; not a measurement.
{"material": "amorphous SiO₂/largely crystalline HfO₂ with an oxide layer of La", "family": "dipole layers between amorphous silica and largely crystalline hafnia", "design": {"dopant": "La", "codopant": null, "share": 50}, "added_cations_1e14_per_cm2": {"La": 7.26}, "method": "Learned potentials made this structure. NEP89 quenched the two films, and PET-MAD relaxed them, and then, with every mass set to 25 u, melted the middle of the stack at 5000 K, held it at 3200 K for 4.5 ps, cooled it to 1400 K in 9 ps and then to 100 K, and relaxed it. r²SCAN at 500 eV (PAW, Γ point, dipole correction) then relaxed it for up to 12 steps, towards 0.12 eV/Å. Atoms tagged 0 stayed where the potentials put them, and those tagged 2 moved as one body. The undoped stacks' and crystalline oxides' values were calculated beforehand in the DFT code, with the same PAW files. A threshold shift is the vacuum step of a blank, which is the same stack with a layer of HfO₂, less this stack's.", "check_against_measurements": "This method missed its check: for six elements, differences between mean shifts were 0.32 V off, where 0.25 was allowed and predicting no change gives 0.44. That supports a large change's direction, and not its size. The other quantities are unchecked.", "limits": "There is no silicon channel, gate metal or fixed charge, and the layer was put at the interface by hand. The potentials have no explicit long-range electrostatics. PET-MAD's energies favour large dipoles more than r²SCAN's do, so it probably exaggerates differences between layers. The slab's free faces can set its gap. The melt's height is fixed by an assumed volume for each oxide, which the added thickness mostly repeats.", "note": "This is one small glass. Its step scatters from glass to glass by 0.6 to 1.2 V, depending on the layer, so only the mean of many is a prediction. A state's shares are as the DFT code divides it among the atoms, and another division would give other shares.", "zero_of_the_shifts": "The blank only adds HfO₂ to HfO₂, which should shift nothing, yet its vacuum step lies 0.26 ± 0.05 V from that of the stack with no layer, for an unknown cause. So the zero of these shifts is unsure by about that much, and those from the blank were mostly more negative than the measured ones.", "threshold_shift_of_all_cells_V": {"mean": -0.573, "standard_error": 0.06, "cells": 127, "mean_from_the_stack_with_no_layer": -0.309}, "r2SCAN": {"vacuum_step_hafnia_less_silica_eV": 0.529, "slab_gap_eV": 3.417, "highest_filled_state_shares": {"Si": 0.0, "O": 0.95, "Hf": 0.05, "La": 0.0}, "lowest_empty_state_shares": {"Si": 0.24, "O": 0.68, "Hf": 0.0, "La": 0.08}, "threshold_shift_V": -1.796, "largest_force_left_eV_per_angstrom": 0.196, "dopants": {"La": {"effective_coordination_number": 4.55, "oxygen_bond_angstrom": 2.361, "share_of_its_oxygens_on_Si": 0.26, "share_of_its_oxygens_on_Hf": 0.63}}, "Si_O_Si_bridges": 45, "oxygens_on_one_Si": 7, "O_O_bonds": 0}, "structure_from_the_learned_potentials": {"cell_angstrom": [10.5, 10.5, 30.0], "elements": "Si O Si O O O O O O Si O O Si O O O Si O O O Si O O O Si O O O O O Si O Si Si Si Si Si Si O O O O O Si Si O O O Si O O Si O Si Si O O Si O Si O O O O Si O O O O O Si O O O O Hf O O O O Hf O O Hf O Hf Hf O O O O O Hf O Hf O Hf O Hf Hf Hf O Hf O Hf O Hf O Hf O O Hf O O Hf O Hf O O O O O O Hf Hf Hf Hf O O O O Hf O O O O O O O O O Hf O O La O O La La O La La O La O O O O O La O La O O", "tags": "11010110011110111000000011111010111100011100100100101001100110111001000112222112122212121111211211121212221122211211221112111221122222221111221211111111111111111111", "positions_angstrom": [[7.883, 1.484, 14.198], [7.86, 0.619, 12.78], [9.562, 9.841, 6.727], [9.014, 6.193, 12.966], [8.583, 8.67, 6.119], [6.383, 2.117, 14.376], [1.694, 1.689, 12.153], [3.155, 3.699, 8.283], [9.185, 4.072, 6.023], [2.311, 7.59, 11.737], [9.788, 8.724, 12.826], [1.525, 0.04, 9.958], [7.587, 8.203, 10.029], [2.905, 9.26, 8.015], [3.954, 9.931, 10.47], [5.669, 3.526, 9.956], [2.656, 9.438, 9.59], [1.441, 1.63, 7.718], [7.373, 2.01, 6.202], [2.531, 6.176, 7.732], [7.741, 3.559, 6.654], [5.068, 5.57, 8.012], [2.299, 7.861, 5.792], [6.284, 1.317, 8.474], [0.926, 1.305, 10.748], [1.185, 2.729, 9.972], [8.952, 7.432, 10.59], [5.55, 5.326, 11.994], [8.453, 7.259, 15.396], [8.574, 0.166, 7.744], [7.836, 6.412, 14.151], [7.752, 3.458, 8.309], [3.888, 9.779, 12.093], [6.829, 2.589, 9.34], [4.744, 4.35, 10.985], [8.311, 0.63, 11.229], [7.122, 0.737, 7.217], [2.515, 6.272, 6.115], [0.587, 4.054, 7.738], [2.276, 7.957, 10.151], [2.444, 9.072, 12.476], [3.657, 5.267, 10.176], [2.121, 0.061, 5.814], [1.067, 1.28, 6.149], [5.444, 7.182, 12.187], [4.037, 5.784, 5.638], [10.129, 0.573, 5.815], [0.892, 6.804, 12.029], [3.575, 5.255, 8.567], [0.416, 9.106, 7.239], [8.028, 0.324, 15.388], [7.108, 8.424, 6.818], [9.158, 2.463, 14.244], [5.492, 5.781, 6.452], [1.964, 9.177, 6.689], [5.12, 8.913, 12.676], [4.009, 0.727, 12.851], [1.657, 3.068, 8.454], [7.347, 8.009, 8.378], [3.138, 2.126, 12.794], [6.281, 7.565, 10.804], [6.373, 9.893, 6.659], [3.728, 6.907, 12.202], [2.853, 2.847, 14.181], [9.758, 7.363, 12.034], [0.985, 2.749, 5.44], [1.237, 5.369, 5.567], [7.65, 1.964, 10.57], [6.233, 7.219, 6.186], [6.572, 4.59, 6.126], [0.334, 4.105, 6.137], [6.449, 7.007, 13.501], [9.486, 6.606, 18.646], [2.379, 8.213, 22.739], [0.616, 3.28, 24.554], [4.128, 7.1, 23.026], [5.873, 5.693, 22.54], [2.455, 9.982, 18.359], [2.392, 7.121, 18.984], [7.632, 0.473, 24.491], [5.658, 8.557, 20.369], [4.124, 3.284, 24.553], [0.622, 0.471, 24.497], [4.121, 1.849, 23.028], [8.998, 1.086, 18.83], [0.628, 7.097, 23.033], [9.026, 0.055, 20.504], [7.619, 3.283, 24.55], [5.794, 7.077, 18.933], [5.756, 8.402, 16.047], [7.425, 6.976, 20.96], [2.192, 4.371, 18.675], [9.37, 4.432, 24.128], [0.811, 4.371, 20.805], [4.499, 0.632, 18.828], [2.366, 0.436, 22.543], [7.715, 2.804, 19.21], [3.221, 9.626, 15.605], [9.459, 0.975, 16.868], [2.37, 4.432, 24.128], [2.048, 0.025, 20.452], [5.871, 2.964, 22.733], [2.199, 0.492, 16.662], [4.12, 5.724, 24.494], [0.618, 1.846, 23.026], [4.134, 8.532, 24.554], [6.126, 5.514, 20.307], [0.788, 1.859, 17.565], [5.873, 4.434, 24.122], [7.627, 8.532, 24.552], [5.878, 8.216, 22.731], [2.488, 5.659, 20.36], [9.559, 9.38, 17.382], [9.371, 5.692, 22.547], [0.991, 2.921, 19.335], [5.504, 9.514, 18.428], [9.381, 9.685, 24.123], [9.381, 8.214, 22.739], [4.267, 7.096, 20.989], [1.243, 7.793, 16.772], [0.572, 6.889, 20.807], [0.632, 8.529, 24.56], [0.576, 1.482, 20.849], [0.539, 7.924, 18.66], [9.573, 5.416, 20.441], [7.623, 1.848, 23.022], [5.88, 9.682, 24.123], [5.823, 2.027, 19.015], [2.843, 1.736, 19.668], [5.875, 0.44, 22.54], [7.619, 5.725, 24.5], [7.627, 7.1, 23.027], [4.124, 0.473, 24.496], [2.369, 2.96, 22.742], [9.376, 0.439, 22.536], [2.364, 5.688, 22.544], [4.077, 9.973, 20.545], [3.975, 1.447, 16.962], [8.254, 2.63, 17.062], [0.334, 9.489, 20.029], [0.622, 5.721, 24.504], [2.379, 9.682, 24.128], [7.83, 1.666, 20.94], [9.37, 2.967, 22.734], [8.942, 4.801, 16.78], [3.985, 3.226, 11.912], [4.283, 4.634, 20.167], [3.705, 7.611, 17.006], [0.378, 3.769, 13.705], [7.467, 4.964, 14.764], [4.373, 3.813, 17.938], [7.449, 8.258, 17.591], [4.399, 5.32, 16.121], [5.383, 10.25, 14.986], [9.908, 0.964, 11.112], [7.534, 9.375, 20.082], [7.779, 4.348, 20.673], [9.642, 3.853, 18.984], [6.616, 4.512, 18.467], [10.451, 8.67, 15.083], [0.204, 4.809, 15.43], [5.28, 4.278, 14.361], [0.503, 0.36, 15.538], [7.815, 9.777, 10.463]]}, "structure_after_r2SCAN": {"cell_angstrom": [10.5, 10.5, 30.0], "elements": "Si O Si O O O O O O Si O O Si O O O Si O O O Si O O O Si O O O O O Si O Si Si Si Si Si Si O O O O O Si Si O O O Si O O Si O Si Si O O Si O Si O O O O Si O O O O O Si O O O O Hf O O O O Hf O O Hf O Hf Hf O O O O O Hf O Hf O Hf O Hf Hf Hf O Hf O Hf O Hf O Hf O O Hf O O Hf O Hf O O O O O O Hf Hf Hf Hf O O O O Hf O O O O O O O O O Hf O O La O O La La O La La O La O O O O O La O La O O", "tags": "11010110011110111000000011111010111100011100100100101001100110111001000112222112122212121111211211121212221122211211221112111221122222221111221211111111111111111111", "positions_angstrom": [[8.201, 1.697, 13.968], [7.955, 0.601, 12.722], [9.562, 9.841, 6.727], [9.132, 6.374, 12.778], [8.583, 8.67, 6.119], [6.718, 2.337, 14.194], [1.789, 1.749, 12.178], [3.155, 3.699, 8.283], [9.185, 4.072, 6.023], [2.445, 7.632, 11.706], [10.046, 8.908, 12.6], [1.7, 0.119, 9.99], [7.688, 8.232, 9.99], [2.905, 9.26, 8.015], [4.121, 9.851, 10.378], [5.647, 3.458, 10.022], [2.749, 9.457, 9.59], [1.441, 1.63, 7.718], [7.373, 2.01, 6.202], [2.531, 6.176, 7.732], [7.741, 3.559, 6.654], [5.068, 5.57, 8.012], [2.299, 7.861, 5.792], [6.284, 1.317, 8.474], [1.022, 1.337, 10.788], [1.218, 2.765, 9.982], [9.124, 7.528, 10.44], [5.647, 5.368, 11.932], [8.788, 7.597, 15.153], [8.574, 0.166, 7.744], [8.071, 6.645, 14.058], [7.752, 3.458, 8.309], [4.073, 9.793, 12.01], [6.835, 2.58, 9.356], [4.757, 4.368, 11.028], [8.408, 0.632, 11.179], [7.122, 0.737, 7.217], [2.515, 6.272, 6.115], [0.587, 4.054, 7.738], [2.328, 7.982, 10.124], [2.607, 9.122, 12.422], [3.67, 5.256, 10.174], [2.121, 0.061, 5.814], [1.067, 1.28, 6.149], [5.581, 7.22, 12.146], [4.037, 5.784, 5.638], [10.129, 0.573, 5.815], [1.022, 6.834, 11.965], [3.575, 5.255, 8.567], [0.416, 9.106, 7.239], [8.518, 0.702, 15.244], [7.108, 8.424, 6.818], [9.372, 2.711, 13.585], [5.492, 5.781, 6.452], [1.964, 9.177, 6.689], [5.283, 8.922, 12.598], [4.217, 0.793, 12.609], [1.657, 3.068, 8.454], [7.347, 8.009, 8.378], [3.25, 2.098, 12.841], [6.43, 7.552, 10.768], [6.373, 9.893, 6.659], [3.854, 6.945, 12.151], [3.132, 2.475, 14.369], [9.926, 7.522, 11.887], [0.985, 2.749, 5.44], [1.237, 5.369, 5.567], [7.741, 1.972, 10.524], [6.233, 7.219, 6.186], [6.572, 4.59, 6.126], [0.334, 4.105, 6.137], [6.601, 7.03, 13.442], [9.895, 7.094, 18.364], [2.862, 8.758, 22.454], [1.098, 3.824, 24.269], [4.61, 7.644, 22.74], [6.356, 6.238, 22.255], [2.924, 10.723, 18.001], [2.848, 7.79, 18.724], [8.115, 1.018, 24.206], [6.071, 9.146, 20.089], [4.606, 3.828, 24.267], [1.105, 1.016, 24.212], [4.604, 2.393, 22.742], [9.405, 1.547, 18.575], [1.11, 7.641, 22.747], [9.489, 0.545, 20.262], [8.102, 3.827, 24.265], [6.278, 7.623, 18.713], [6.093, 8.738, 15.817], [8.052, 7.385, 20.676], [2.638, 5.025, 18.393], [9.853, 4.977, 23.842], [1.28, 4.939, 20.538], [4.942, 1.131, 18.457], [2.849, 0.981, 22.257], [8.166, 3.295, 18.956], [3.528, 10.077, 15.348], [9.941, 1.47, 16.669], [2.852, 4.976, 23.842], [2.514, 0.627, 20.094], [6.354, 3.509, 22.447], [2.667, 1.217, 16.175], [4.603, 6.268, 24.208], [1.1, 2.391, 22.74], [4.617, 9.076, 24.269], [6.629, 6.04, 20.063], [1.245, 2.435, 17.273], [6.355, 4.978, 23.836], [8.11, 9.077, 24.267], [6.361, 8.761, 22.445], [2.931, 6.281, 20.083], [10.061, 9.784, 17.194], [9.853, 6.237, 22.261], [1.49, 3.516, 19.087], [6.074, 10.095, 18.138], [9.863, 10.229, 23.838], [9.864, 8.759, 22.453], [4.719, 7.684, 20.713], [1.557, 8.071, 16.464], [1.006, 7.44, 20.486], [1.115, 9.074, 24.274], [1.056, 2.051, 20.545], [0.918, 8.452, 18.39], [9.974, 5.951, 20.188], [8.106, 2.393, 22.736], [6.363, 10.226, 23.837], [6.286, 2.521, 18.758], [3.349, 2.388, 19.363], [6.358, 0.984, 22.255], [8.101, 6.27, 24.214], [8.11, 7.644, 22.741], [4.607, 1.018, 24.21], [2.852, 3.505, 22.457], [9.859, 0.984, 22.25], [2.847, 6.233, 22.259], [4.524, 10.532, 20.206], [4.569, 1.969, 16.602], [8.794, 3.131, 16.756], [0.821, 10.049, 19.743], [1.104, 6.266, 24.219], [2.862, 10.227, 23.842], [8.307, 2.168, 20.668], [9.852, 3.511, 22.448], [9.572, 5.283, 16.569], [3.929, 3.383, 12.051], [4.734, 5.234, 19.955], [3.999, 7.938, 16.66], [0.35, 4.278, 13.082], [7.846, 5.21, 14.748], [4.819, 4.286, 17.831], [7.872, 8.688, 17.346], [4.704, 5.665, 15.894], [5.701, 10.618, 14.844], [9.999, 0.951, 11.022], [8.005, 9.842, 19.921], [8.23, 4.801, 20.432], [10.099, 4.355, 18.748], [7.083, 5.025, 18.224], [10.832, 9.149, 14.883], [0.593, 5.1, 14.896], [5.671, 4.454, 14.337], [0.879, 0.821, 15.277], [7.875, 9.807, 10.398]]}, "run_times": ["melt and quench of 2 cells with the learned potential PET-MAD, 64 runs (164 atoms): 2,375 to 5,383 s each on 4 vCPUs (AMD EPYC, Intel Xeon).", "r²SCAN relaxation, 128 runs (164 atoms): 133 to 978 s each on 16 vCPUs (AMD EPYC, Intel Xeon).", "HSE06 single point, 4 runs (164 atoms): 462 to 799 s each on 16 vCPUs (AMD EPYC, Intel Xeon)."]}